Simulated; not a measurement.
{"formula": "ThCoGa", "space_group": "P-62m", "property": "orbital make-up of the electronic states", "method": {"name": "r²SCAN, with Löwdin's projections of the states", "program": "our DFT code", "known_error": "In our tests on 61 crystals, our DFT code and VASP agreed within 0.05 eV on a centre and 1 point on a share nine times in ten, but another choice of orbitals often changes a share by 10 to 60% of itself, and typically moves a centre by 0.1 eV, or by 0.3 for an early metal's d and 0.7 for a metal's p."}, "notes": ["Our DFT code projects the states on free atoms' orbitals, made orthogonal by Löwdin's method, and our own script averages over energy, so counts and shares are approximate.", "A shell's centre is the mean energy of the middle 80% of its filled states, over all its element's atoms, and its marks are the means around their 10% and 90% points. Its count includes its share of the bonds, so a formally empty shell has one too.", "Energies are from the Fermi level, and states are counted down to −12 eV, or −17 for Th 6d, Ga 4s and Ga 4p. A shell may have gaps between its marks, so its centre is a mean and needn't be a level. Weight in a distant band can pull a mark far out, and the centre too.", "Densities of states are of both spins, and are converged to about 5%, except beside narrow peaks and in dips. Those at the Fermi level are averaged over about 0.1 eV, so beside a steep edge they take in its tail.", "The rest of the states lies in shells that aren't named, such as most elements' outer s, or in no orbital, as between the atoms. Most metals' empty p shells aren't projected on, so their neighbours' counts and shares take in part of that weight.", "The d shell of Th is wide enough to take in part of the neighbours' states, so its weight in the filled states and at the Fermi level can be too high.", "The f shell of Th is empty in the free atom, so its count is mixed in from other states, and its weight in the filled states and at the Fermi level depends much on the projection.", "These states are calculated without spin–orbit coupling, which would split Th 5f and Th 6d.", "The remaining notes are on the crystal's structure and ground state.", "r²SCAN puts the magnetic metals Cr, Fe and Co too low in energy beside many of their compounds, so one that has been made can seem unstable, most of all where that element is among its competing phases."], "structure": {"cell": {"a": 6.957, "c": 3.979}, "sites": [["Th", "3f", 0.4199, 0, 0], ["Co", "1a", 0, 0, 0], ["Co", "2d", "1/3", "2/3", 0.5], ["Ga", "3g", 0.7715, 0, 0.5]], "relaxed_in": "r²SCAN", "starting_structure": "a calculated one from the Open Quantum Materials Database"}, "values": {"filled_shells": {"Th 6d": {"electrons_per_atom": 2.9, "centre_eV": -2.44, "lower_mark_eV": -5.6, "upper_mark_eV": -0.5}, "Th 5f": {"electrons_per_atom": 0.6, "centre_eV": -1.34, "lower_mark_eV": -3.2, "upper_mark_eV": -0.3}, "Co 3d": {"electrons_per_atom": 7.9, "centre_eV": -1.44, "lower_mark_eV": -2.5, "upper_mark_eV": -0.6}, "Ga 4s": {"electrons_per_atom": 1.1, "centre_eV": -6.42, "lower_mark_eV": -8.6, "upper_mark_eV": -2.7}, "Ga 4p": {"electrons_per_atom": 2.1, "centre_eV": -2.55, "lower_mark_eV": -5.9, "upper_mark_eV": -0.4}}, "states_at_the_fermi_level_per_eV_per_atom": 0.66, "mean_states_per_eV_per_atom_in_ranges_from_the_fermi_level": {"−1.5 to 0 eV": 1.45, "−0.3 to 0 eV": 0.8, "0 to 0.3 eV": 0.67, "0 to 1.5 eV": 0.6}, "shares_at_the_fermi_level_percent": {"Co 3d": 33, "Th 6d": 27, "Ga 4p": 19, "Th 5f": 12, "Ga 4s": 2, "the rest": 7}, "states_at_the_fermi_level_per_eV_per_atom_of_its_element": {"Th 6d": 0.53, "Th 5f": 0.24, "Co 3d": 0.65, "Ga 4s": 0.036, "Ga 4p": 0.38}}, "ground_state": {"method": "r²SCAN", "program": "our DFT code", "energy_above_hull_meV_per_atom": 25, "magnetic_order": "none"}, "notes_on_the_results": {"notes": ["Within 1.5 eV of the Fermi level the density of states, per eV and atom and averaged over about 0.1 eV, is highest (2.87) at −1.20 eV. It stays above half of that from −2.03 to −0.98 eV, which reaches beyond those 1.5 eV. Within 1.5 eV of the Fermi level it is lowest (0.32) at +0.65 eV.", "The remaining notes are on the crystal's structure and ground state.", "The crystal lies 25 meV per atom above another structure of this formula, one built by analogy with a form of CeCoGa, in space group C2/m."]}, "run_times": {"this_property": ["Our DFT code, r²SCAN single point with density of states (9 atoms, 324 k-points, 2,057-point k-mesh for the density of states): 25 s on 16 vCPUs (AMD EPYC)."]}}